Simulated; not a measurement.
{"formula": "MnCO3", "space_group": "P2/c", "property": "Bader charges", "method": {"name": "r²SCAN+U (U = 1.7 eV on Mn), with Bader's analysis of the density", "program": "our DFT code", "known_error": "In our tests on over 100 crystals, our DFT code's and VASP's mean charges of an element differed by 0.01 e in the median, and by about 0.3 e at most, in perchlorates, where our DFT code's match a calculation with all the electrons."}, "notes": ["A Bader charge is not an oxidation state: in a salt it's usually smaller, and in an alloy it also counts how the atoms share the space.", "Our own script averages the atoms' charges, and gives any maximum of the density on a bond between two like atoms of a non-metal or metalloid to those atoms.", "The remaining notes are on the crystal's structure and ground state.", "A real form can lie above another if it is made at high pressure or temperature. DFT can also misrank two forms, as r²SCAN puts rutile above anatase, and hcp Co above bcc.", "In our tests on oxides of divalent Mn or Ni, the gap in r²SCAN with a U was mostly too narrow, by up to 1.8 eV.", "r²SCAN+U can choose the wrong magnetic order, or give one to a crystal that really has none."], "structure": {"cell": {"a": 3.81, "b": 4.796, "c": 6.105, "beta": 106.09}, "sites": [["Mn", "2e", 0, 0.1864, 0.25], ["C", "2f", 0.5, 0.6858, 0.25], ["O", "2f", 0.5, 0.4174, 0.25], ["O", "4g", 0.2365, 0.1789, 0.6158]], "relaxed_in": "r²SCAN+U (U = 1.7 eV on Mn)", "starting_structure": "a calculated one from the Open Quantum Materials Database"}, "values": {"mean_charges_e": {"Mn": 1.62, "C": 2.38, "O": -1.33}, "mean_basin_volumes_Å3": {"Mn": 10.5, "C": 3.0, "O": 13.3}}, "ground_state": {"method": "r²SCAN+U", "program": "our DFT code", "energy_above_hull_meV_per_atom": 35, "magnetic_order": "antiferromagnetic"}, "notes_on_the_results": {"notes": ["The remaining notes are on the crystal's structure and ground state.", "The crystal's relaxation began in space group P-1 with 10 atoms in the primitive cell, and ended within 0.03 Å of the higher symmetry of space group P2/c.", "The crystal lies 35 meV per atom above another structure of this formula, a measured one (COD 2101387) in space group R-3c."]}, "run_times": {"this_property": ["Our DFT code, r²SCAN+U single point with Bader charges (20 atoms, 160 k-points, spin-polarised): 42 s on 16 vCPUs (Intel Xeon)."]}}